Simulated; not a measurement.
{"material": "Nb on CdSe(0001)", "family": "semiconductors under one contact", "design": {"semiconductor": "CdSe", "face": "(0001)", "contact": "Nb"}, "name": "Nb on CdSe(0001)", "semiconductor": "CdSe", "semiconductor_face": "(0001)", "contact": "Nb", "contact_structure": "bcc", "contact_space_group": "Im-3m", "spin": "none, so any magnetic order is left out", "terminating_element": null, "segregated_element": null, "method": "Periodic cells of alternating semiconductor and contact, each with two interfaces and its own orientation of the contact, which takes the strain. The learned potential PET-MAD chose each cell's endings and arrangement. Our DFT code then relaxed all but the semiconductor's middle in r²SCAN (PAW, 480 eV). A barrier joins r²SCAN's Fermi level to the bulk's HSE06 band edges through the electrostatic potential in that middle, with spin–orbit coupling in the valence edge. It is the named face's, and the interface energy is the mean of that face's and the opposite one's. The interface energy is against the bulk semiconductor and the strained contact, whose strain energy is the learned potential's, at the chemical potentials given, and against the pure element for any added atoms. A relaxation has settled once its forces are under 0.12 eV/Å and the next step promises under 0.03 eV, or once they are under 0.35 eV/Å and two steps have gained under 0.03 eV.", "check_against_measurements": {"summary": "The calculated electron barriers were compared with 84 published values, for cleanly laid metals and a few silicides on 16 semiconductors, and their difference between two semiconductors under one contact was 0.42 eV off (root mean square), or 0.38 eV without two partly finished cases. Diamond, SiC, GaN and ZnO were then set aside, as their barriers had been 0.6 to 1.2 eV off in separate checks of changing the contact, and on the other eleven it was 0.30 eV off, against 0.58 eV for predicting none, with barriers that were 0.16 eV too low on average, and nearly 0.4 eV on ZnS, ZnTe and CdTe. The difference between two contacts on one III–V crystal was worse than predicting none, and so was that between two nitrides or other such compounds on Si or Ge. On Ge, counting a later comparison, six of the seven contacts that were calculated under 0.35 eV measure 0.49 to 0.60. The ordered alloys, InAs, GaSb, AlSb, AlP, BP, BAs, BeTe, CdSe, the polar faces of CdS, compound contacts on any of these but Si and Ge, hole barriers, interface energies and the effect of changing the face are unchecked.", "properties": {"electron barrier": {"bar": "missed, with an error in a change of 0.42 eV, against a bar of 0.40 and 1.50 for predicting no change, once two partly finished cases are counted", "least_change_taken_as_resolved": "0.45 eV"}}, "failed": {"a barrier's change between two contacts on one III–V crystal": "an error in a change of 0.22 eV, against a bar of 0.40 and 0.17 for predicting no change", "a barrier's change between two nitrides or other such compounds on Si or Ge": "an error in a change of 0.36 eV, against a bar of 0.40 and 0.26 for predicting no change"}}, "notes": ["a negative interface energy may mean that the two crystals gain by reacting, or may come from a free chemical potential's being put in the middle of its range. The barrier is that of the arrangements found, and another search could give a different one", "on this polar face the barrier is rough, as the potential's slope in the semiconductor's middle is followed in a straight line to the face", "every interface is clean and at 0 K; the search lets the outer 3 to 4 Å of each crystal mix, which for a reactive metal can take up most or all of the contact, as that may be only 11 Å thick", "the search is short and can miss the lowest arrangement, and the barriers have no image lowering or band bending", "the k-mesh is shifted to leave out the zone's centre, so states at a band's very edge aren't sampled; a negative barrier means that the Fermi level lies in the band, and its size is rough", "VASP supplied the band edges' small steps from the k-mesh to the true extrema, and the spin–orbit shift", "the search could add or remove outer atoms, so the element that meets the contact needn't be the one that usually ends this face"], "caution": "Some of these results are doubtful; see the notes after them.", "electron_barrier_eV": -0.38, "hole_barrier_eV": 1.79, "hse06_band_gap_eV": 1.41, "interface_energy_J_per_m2": -0.03, "values_are": "means over the cells", "cells_without_a_result": 0, "barrier_standard_error_eV": 0.13, "barrier_standard_error_is": "from these cells' scatter", "chemical_potentials_against_the_elements_eV": {"Cd": -0.76, "Se": -0.76, "Nb": 0.0}, "cells": [{"contact_face": "(110)", "contact_strains_percent": [5.8, 0.2], "area_angstrom2": 65.4, "formula": "Cd28Nb48Se34", "electron_barrier_eV": -0.19, "hole_barrier_eV": 1.61, "interface_energy_J_per_m2": -0.1, "rough_electron_barrier_at_the_opposite_face_eV": -0.05, "k_mesh": [4, 4, 1], "largest_force_eV_per_angstrom": 0.111, "relaxation_settled": true, "thickest_mixed_layer_angstrom": 0.0, "contact_atoms": 48, "contact_atoms_over_3.6_angstrom_from_the_semiconductors": 32, "structure_from_the_learned_potential": {"lattice_angstrom": [[0.0, 7.528, 0.0], [-8.692, 0.0, 0.0], [0.524, 1.009, 39.455]], "species": ["Nb", "Nb", "Nb", "Nb", "Nb", "Nb", "Nb", "Nb", "Nb", "Nb", "Nb", "Nb", "Nb", "Nb", "Nb", "Nb", "Se", "Se", "Se", "Se", "Cd", "Cd", "Cd", "Cd", "Se", "Se", "Se", "Se", "Cd", "Cd", "Cd", "Cd", "Se", "Se", "Se", "Se", "Cd", "Cd", "Cd", "Cd", "Se", "Se", "Se", "Se", "Cd", "Cd", "Cd", "Cd", "Se", "Se", "Se", "Se", "Cd", "Cd", "Cd", "Cd", "Se", "Se", "Se", "Se", "Cd", "Cd", "Cd", "Cd", "Se", "Se", "Se", "Se", "Cd", "Cd", "Cd", "Cd", "Se", "Se", "Se", "Se", "Se", "Se", "Nb", "Nb", "Nb", "Nb", "Nb", "Nb", "Nb", "Nb", "Nb", "Nb", "Nb", "Nb", "Nb", "Nb", "Nb", "Nb", "Nb", "Nb", "Nb", "Nb", "Nb", "Nb", "Nb", "Nb", "Nb", "Nb", "Nb", "Nb", "Nb", "Nb", "Nb", "Nb"], "cartesian_positions_angstrom": [[-3.979, 2.78, -16.702], [-0.687, 3.743, -16.679], [-6.112, 4.69, -16.653], [-7.262, 1.838, -16.641], [-5.073, 7.494, -16.616], [-8.317, 6.572, -16.596], [-2.892, 5.615, -16.604], [-1.801, 0.902, -16.596], [-2.357, 3.307, -14.464], [-7.72, 4.286, -14.437], [-5.664, 2.354, -14.423], [-3.398, 0.446, -14.382], [-1.222, 6.009, -14.34], [-6.632, 7.006, -14.33], [-4.486, 5.134, -14.266], [-0.182, 1.401, -14.248], [-0.604, 3.579, -12.574], [-3.907, 2.462, -12.573], [-6.996, 1.337, -12.422], [-1.69, 0.23, -12.419], [-6.093, 4.256, -11.892], [-4.837, 7.031, -11.867], [-8.133, 6.333, -11.766], [-2.866, 4.972, -11.703], [-6.518, 3.791, -9.338], [-2.226, 3.862, -9.324], [-8.602, 7.428, -9.317], [-4.321, 0.04, -9.316], [-6.43, 6.28, -8.346], [-8.718, 2.491, -8.476], [-2.126, 6.327, -8.364], [-4.351, 2.558, -8.405], [-6.519, 6.273, -5.757], [-8.692, 2.509, -5.757], [-2.173, 6.273, -5.757], [-4.346, 2.509, -5.757], [-4.346, 0.0, -4.877], [-6.519, 3.764, -4.877], [0.0, 0.0, -4.877], [-2.173, 3.764, -4.877], [-4.346, 0.0, -2.212], [-6.519, 3.764, -2.212], [0.0, 0.0, -2.212], [-2.173, 3.764, -2.212], [-6.519, 6.273, -1.332], [-8.692, 2.509, -1.332], [-2.173, 6.273, -1.332], [-4.346, 2.509, -1.332], [-6.519, 6.273, 1.332], [-8.692, 2.509, 1.332], [-2.173, 6.273, 1.332], [-4.346, 2.509, 1.332], [-4.346, 0.0, 2.212], [-6.519, 3.764, 2.212], [0.0, 0.0, 2.212], [-2.173, 3.764, 2.212], [-4.346, 0.0, 4.877], [-6.519, 3.764, 4.877], [0.0, 0.0, 4.877], [-2.173, 3.764, 4.877], [-6.519, 6.273, 5.757], [-8.692, 2.509, 5.757], [-2.173, 6.273, 5.757], [-4.346, 2.509, 5.757], [-6.499, 6.31, 8.441], [-8.687, 2.456, 8.425], [-2.206, 6.286, 8.409], [-4.379, 2.465, 8.481], [-6.543, 3.782, 9.21], [-2.206, 3.772, 9.171], [-8.707, -0.049, 9.272], [-4.343, 7.486, 9.486], [-3.886, 5.563, 11.732], [-1.286, 3.574, 11.747], [-6.869, 4.348, 11.861], [-0.542, 6.962, 11.945], [-3.208, 1.315, 11.971], [-6.258, 0.67, 12.076], [-3.323, 3.735, 13.537], [-0.124, 4.805, 13.596], [-2.468, 6.665, 13.63], [-5.619, 5.73, 13.642], [-1.253, 1.838, 13.659], [-6.701, 2.783, 13.871], [-7.815, 0.057, 13.962], [-4.6, 1.004, 13.999], [-1.829, 4.272, 15.881], [-3.988, 6.12, 15.981], [-7.256, 5.191, 16.003], [-5.052, 3.364, 15.988], [-8.377, 2.415, 16.034], [-0.794, 7.053, 16.062], [-2.859, 1.473, 16.053], [-6.19, 0.49, 16.195], [-0.209, 4.732, 18.255], [-1.283, 1.922, 18.275], [-2.374, 6.611, 18.276], [-3.454, 3.802, 18.235], [-4.529, 0.984, 18.318], [-5.624, 5.67, 18.272], [-6.717, 2.868, 18.282], [-7.819, 0.019, 18.328], [-1.818, 4.267, 20.532], [-2.916, 1.443, 20.575], [-3.988, 6.152, 20.565], [-5.087, 3.327, 20.54], [-6.176, 0.505, 20.586], [-7.256, 5.208, 20.545], [-8.348, 2.385, 20.577], [-0.738, 7.093, 20.581]]}, "structure_relaxed_in_r2scan": {"lattice_angstrom": [[0.0, 7.528, 0.0], [-8.692, 0.0, 0.0], [0.523, 1.032, 39.376]], "species": ["Nb", "Nb", "Nb", "Nb", "Nb", "Nb", "Nb", "Nb", "Nb", "Nb", "Nb", "Nb", "Nb", "Nb", "Nb", "Nb", "Se", "Se", "Se", "Se", "Cd", "Cd", "Cd", "Cd", "Se", "Se", "Se", "Se", "Cd", "Cd", "Cd", "Cd", "Se", "Se", "Se", "Se", "Cd", "Cd", "Cd", "Cd", "Se", "Se", "Se", "Se", "Cd", "Cd", "Cd", "Cd", "Se", "Se", "Se", "Se", "Cd", "Cd", "Cd", "Cd", "Se", "Se", "Se", "Se", "Cd", "Cd", "Cd", "Cd", "Se", "Se", "Se", "Se", "Cd", "Cd", "Cd", "Cd", "Se", "Se", "Se", "Se", "Se", "Se", "Nb", "Nb", "Nb", "Nb", "Nb", "Nb", "Nb", "Nb", "Nb", "Nb", "Nb", "Nb", "Nb", "Nb", "Nb", "Nb", "Nb", "Nb", "Nb", "Nb", "Nb", "Nb", "Nb", "Nb", "Nb", "Nb", "Nb", "Nb", "Nb", "Nb", "Nb", "Nb"], "cartesian_positions_angstrom": [[-3.982, 2.774, -16.711], [-0.694, 3.714, -16.716], [-6.105, 4.669, -16.666], [-7.255, 1.83, -16.643], [-5.071, 7.49, -16.646], [-8.318, 6.541, -16.614], [-2.876, 5.604, -16.64], [-1.799, 0.899, -16.639], [-2.319, 3.299, -14.519], [-7.667, 4.29, -14.465], [-5.671, 2.32, -14.44], [-3.425, 0.44, -14.477], [-1.23, 5.991, -14.396], [-6.612, 6.99, -14.356], [-4.519, 5.079, -14.294], [-0.203, 1.362, -14.311], [-0.576, 3.595, -12.604], [-3.891, 2.53, -12.61], [-7.015, 1.301, -12.434], [-1.748, 0.206, -12.472], [-6.06, 4.286, -11.887], [-4.829, 7.041, -11.898], [-8.153, 6.32, -11.822], [-2.853, 4.987, -11.713], [-6.532, 3.796, -9.316], [-2.213, 3.851, -9.302], [-8.63, 7.44, -9.33], [-4.338, 0.038, -9.308], [-6.46, 6.292, -8.362], [-8.724, 2.486, -8.503], [-2.142, 6.328, -8.382], [-4.353, 2.562, -8.43], [-6.519, 6.273, -5.757], [-8.692, 2.509, -5.757], [-2.173, 6.273, -5.757], [-4.346, 2.509, -5.757], [-4.346, 0.0, -4.877], [-6.519, 3.764, -4.877], [0.0, 0.0, -4.877], [-2.173, 3.764, -4.877], [-4.346, 0.0, -2.212], [-6.519, 3.764, -2.212], [0.0, 0.0, -2.212], [-2.173, 3.764, -2.212], [-6.519, 6.273, -1.332], [-8.692, 2.509, -1.332], [-2.173, 6.273, -1.332], [-4.346, 2.509, -1.332], [-6.519, 6.273, 1.332], [-8.692, 2.509, 1.332], [-2.173, 6.273, 1.332], [-4.346, 2.509, 1.332], [-4.346, 0.0, 2.212], [-6.519, 3.764, 2.212], [0.0, 0.0, 2.212], [-2.173, 3.764, 2.212], [-4.346, 0.0, 4.877], [-6.519, 3.764, 4.877], [0.0, 0.0, 4.877], [-2.173, 3.764, 4.877], [-6.519, 6.273, 5.757], [-8.692, 2.509, 5.757], [-2.173, 6.273, 5.757], [-4.346, 2.509, 5.757], [-6.487, 6.294, 8.421], [-8.688, 2.448, 8.416], [-2.221, 6.277, 8.411], [-4.365, 2.452, 8.458], [-6.527, 3.758, 9.224], [-2.198, 3.76, 9.208], [-8.696, -0.073, 9.273], [-4.358, 7.486, 9.543], [-3.888, 5.554, 11.775], [-1.279, 3.546, 11.782], [-6.891, 4.413, 11.836], [-0.565, 6.967, 11.938], [-3.198, 1.35, 11.973], [-6.291, 0.808, 11.995], [-3.304, 3.745, 13.606], [-0.128, 4.81, 13.629], [-2.47, 6.667, 13.675], [-5.618, 5.686, 13.689], [-1.251, 1.824, 13.706], [-6.717, 2.82, 13.815], [-7.799, 0.074, 13.917], [-4.615, 0.999, 13.965], [-1.81, 4.273, 15.934], [-3.983, 6.127, 15.99], [-7.262, 5.214, 16.003], [-5.05, 3.349, 16.012], [-8.354, 2.412, 16.046], [-0.761, 7.073, 16.052], [-2.864, 1.454, 16.06], [-6.178, 0.493, 16.146], [-0.213, 4.741, 18.212], [-1.268, 1.929, 18.225], [-2.36, 6.617, 18.24], [-3.451, 3.8, 18.207], [-4.513, 0.976, 18.25], [-5.612, 5.668, 18.217], [-6.703, 2.872, 18.244], [-7.81, 0.027, 18.268], [-1.825, 4.271, 20.464], [-2.926, 1.44, 20.5], [-3.994, 6.158, 20.504], [-5.09, 3.338, 20.489], [-6.168, 0.508, 20.532], [-7.25, 5.21, 20.49], [-8.336, 2.386, 20.516], [-0.726, 7.093, 20.5]]}}, {"contact_face": "(110)", "contact_strains_percent": [2.4, -4.3], "area_angstrom2": 98.1, "formula": "Cd41Nb78Se51", "electron_barrier_eV": -0.32, "hole_barrier_eV": 1.73, "interface_energy_J_per_m2": -0.1, "rough_electron_barrier_at_the_opposite_face_eV": -0.28, "depth_of_the_deepest_atom_whose_bonding_differs_from_the_bulks_angstrom": 3.4, "k_mesh": [4, 2, 1], "largest_force_eV_per_angstrom": 0.063, "relaxation_settled": true, "thickest_mixed_layer_angstrom": 0.0, "contact_atoms": 78, "contact_atoms_over_3.6_angstrom_from_the_semiconductors": 52, "structure_from_the_learned_potential": {"lattice_angstrom": [[-8.692, 0.0, 0.0], [2.173, -11.292, 0.0], [0.139, -5.413, 40.388]], "species": ["Nb", "Nb", "Nb", "Nb", "Nb", "Nb", "Nb", "Nb", "Nb", "Nb", "Nb", "Nb", "Nb", "Nb", "Nb", "Nb", "Nb", "Nb", "Nb", "Nb", "Nb", "Nb", "Nb", "Nb", "Nb", "Nb", "Se", "Se", "Se", "Se", "Se", "Se", "Se", "Cd", "Cd", "Cd", "Cd", "Cd", "Se", "Se", "Se", "Se", "Se", "Se", "Cd", "Cd", "Cd", "Cd", "Cd", "Cd", "Se", "Se", "Se", "Se", "Se", "Se", "Cd", "Cd", "Cd", "Cd", "Cd", "Cd", "Se", "Se", "Se", "Se", "Se", "Se", "Cd", "Cd", "Cd", "Cd", "Cd", "Cd", "Se", "Se", "Se", "Se", "Se", "Se", "Cd", "Cd", "Cd", "Cd", "Cd", "Cd", "Se", "Se", "Se", "Se", "Se", "Se", "Cd", "Cd", "Cd", "Cd", "Cd", "Cd", "Se", "Se", "Se", "Se", "Se", "Se", "Cd", "Cd", "Cd", "Cd", "Cd", "Cd", "Se", "Se", "Se", "Se", "Se", "Se", "Se", "Se", "Nb", "Nb", "Nb", "Nb", "Nb", "Nb", "Nb", "Nb", "Nb", "Nb", "Nb", "Nb", "Nb", "Nb", "Nb", "Nb", "Nb", "Nb", "Nb", "Nb", "Nb", "Nb", "Nb", "Nb", "Nb", "Nb", "Nb", "Nb", "Nb", "Nb", "Nb", "Nb", "Nb", "Nb", "Nb", "Nb", "Nb", "Nb", "Nb", "Nb", "Nb", "Nb", "Nb", "Nb", "Nb", "Nb", "Nb", "Nb", "Nb", "Nb", "Nb", "Nb"], "cartesian_positions_angstrom": [[-8.027, -2.948, -17.087], [-1.673, -1.18, -17.12], [-2.531, -3.814, -17.099], [-5.693, -4.708, -17.032], [-6.489, -7.311, -16.981], [-1.01, -8.171, -16.987], [-4.896, -2.078, -17.072], [-4.201, -9.038, -16.973], [-7.17, -0.328, -17.03], [-1.834, -10.754, -17.02], [-3.324, -6.435, -16.979], [-0.174, -5.573, -16.976], [1.35, -9.885, -16.945], [-0.969, -3.319, -14.79], [0.629, -7.778, -14.66], [-2.611, -8.677, -14.66], [-3.253, -1.628, -14.786], [-4.149, -4.203, -14.7], [-6.498, -2.532, -14.658], [-0.071, -0.748, -14.713], [-7.277, -5.155, -14.608], [-3.383, -11.243, -14.598], [-4.862, -6.857, -14.547], [-1.752, -5.967, -14.519], [-5.719, -9.465, -14.444], [-0.217, -10.359, -14.462], [-1.082, -8.012, -12.748], [-1.62, -1.507, -12.831], [-4.728, -2.27, -12.796], [-6.604, -7.188, -12.636], [-0.283, -4.594, -12.684], [-7.232, -0.27, -12.688], [-3.588, -5.598, -12.588], [-4.109, -8.501, -12.018], [-1.834, -10.83, -11.991], [-6.318, -4.337, -11.907], [1.244, -10.158, -11.831], [-1.614, -5.99, -10.714], [-4.197, -7.601, -9.462], [2.071, -11.148, -9.425], [-2.174, -11.26, -9.418], [-6.416, -3.751, -9.37], [0.059, -7.452, -9.247], [-2.115, -3.766, -9.289], [-6.38, -8.733, -8.37], [0.128, -4.907, -8.318], [-2.048, -8.813, -8.36], [-4.263, -5.009, -8.389], [-6.58, -1.161, -8.477], [-2.173, -1.188, -8.407], [-6.519, -8.782, -5.757], [0.0, -5.018, -5.757], [-2.173, -8.782, -5.757], [-4.346, -5.018, -5.757], [-6.519, -1.255, -5.757], [-2.173, -1.255, -5.757], [-4.346, -7.528, -4.877], [-6.519, -3.764, -4.877], [0.0, -7.528, -4.877], [-2.173, -3.764, -4.877], [-4.346, 0.0, -4.877], [0.0, 0.0, -4.877], [-4.346, -7.528, -2.212], [-6.519, -3.764, -2.212], [0.0, -7.528, -2.212], [-2.173, -3.764, -2.212], [-4.346, 0.0, -2.212], [0.0, 0.0, -2.212], [-6.519, -8.782, -1.332], [0.0, -5.018, -1.332], [-2.173, -8.782, -1.332], [-4.346, -5.018, -1.332], [-6.519, -1.255, -1.332], [-2.173, -1.255, -1.332], [-6.519, -8.782, 1.332], [0.0, -5.018, 1.332], [-2.173, -8.782, 1.332], [-4.346, -5.018, 1.332], [-6.519, -1.255, 1.332], [-2.173, -1.255, 1.332], [-4.346, -7.528, 2.212], [-6.519, -3.764, 2.212], [0.0, -7.528, 2.212], [-2.173, -3.764, 2.212], [-4.346, 0.0, 2.212], [0.0, 0.0, 2.212], [-4.346, -7.528, 4.877], [-6.519, -3.764, 4.877], [0.0, -7.528, 4.877], [-2.173, -3.764, 4.877], [-4.346, 0.0, 4.877], [0.0, 0.0, 4.877], [-6.519, -8.782, 5.757], [0.0, -5.018, 5.757], [-2.173, -8.782, 5.757], [-4.346, -5.018, 5.757], [-6.519, -1.255, 5.757], [-2.173, -1.255, 5.757], [-6.596, -8.786, 8.434], [0.085, -5.015, 8.43], [-2.273, -8.719, 8.423], [-4.381, -5.047, 8.412], [-6.51, -1.249, 8.483], [-2.184, -1.355, 8.443], [-0.077, -7.52, 9.217], [-2.139, -11.242, 9.16], [2.137, -11.313, 9.174], [-2.158, -3.895, 9.204], [-6.463, -3.745, 9.444], [-4.488, -7.525, 9.411], [-5.532, -6.07, 11.714], [-4.029, -9.096, 11.796], [-2.286, -4.656, 11.862], [-1.44, -11.044, 11.836], [1.863, -11.009, 11.865], [-0.218, -7.497, 11.945], [-4.893, -2.638, 11.89], [-7.965, -3.456, 11.935], [-2.183, -9.186, 13.608], [-4.134, -4.829, 13.617], [-7.258, -5.78, 13.62], [-3.062, -2.245, 13.692], [-5.298, -0.53, 13.694], [-4.732, -7.489, 13.755], [-5.369, -10.136, 13.776], [-8.515, -1.456, 13.804], [-1.708, -6.503, 13.79], [0.148, -11.014, 13.814], [-0.854, -3.977, 13.873], [0.981, -8.484, 13.969], [-6.352, -3.127, 13.896], [-0.754, -8.796, 16.119], [-5.563, -5.316, 16.094], [-3.768, -0.106, 16.097], [-3.854, -9.663, 16.11], [-0.01, -6.193, 16.122], [-4.641, -2.695, 16.121], [-2.425, -4.439, 16.152], [-3.173, -7.038, 16.135], [-1.481, -1.849, 16.189], [-6.274, -7.938, 16.198], [-6.922, -0.974, 16.191], [1.65, -10.573, 16.228], [-7.881, -3.592, 16.237], [-2.357, -9.236, 18.521], [-5.36, -0.549, 18.562], [-3.061, -2.282, 18.568], [-3.92, -4.872, 18.54], [-4.719, -7.492, 18.513], [-5.518, -10.122, 18.588], [0.136, -1.416, 18.606], [-6.238, -3.148, 18.584], [-7.081, -5.749, 18.546], [0.8, -8.374, 18.554], [-0.023, -10.98, 18.577], [-0.737, -4.01, 18.585], [-1.56, -6.611, 18.517], [-3.954, -9.674, 20.954], [-6.956, -0.993, 20.999], [-4.627, -2.719, 20.984], [-5.478, -5.312, 20.956], [-6.306, -7.931, 20.941], [1.561, -10.554, 20.993], [-1.454, -1.858, 21.005], [-7.808, -3.579, 21.01], [0.042, -6.175, 20.935], [-0.785, -8.8, 20.926], [-3.785, -0.122, 20.978], [-2.298, -4.445, 20.966], [-3.136, -7.042, 20.905]]}, "structure_relaxed_in_r2scan": {"lattice_angstrom": [[-8.692, 0.0, 0.0], [2.173, -11.292, 0.0], [0.15, -5.497, 40.386]], "species": ["Nb", "Nb", "Nb", "Nb", "Nb", "Nb", "Nb", "Nb", "Nb", "Nb", "Nb", "Nb", "Nb", "Nb", "Nb", "Nb", "Nb", "Nb", "Nb", "Nb", "Nb", "Nb", "Nb", "Nb", "Nb", "Nb", "Se", "Se", "Se", "Se", "Se", "Se", "Se", "Cd", "Cd", "Cd", "Cd", "Cd", "Se", "Se", "Se", "Se", "Se", "Se", "Cd", "Cd", "Cd", "Cd", "Cd", "Cd", "Se", "Se", "Se", "Se", "Se", "Se", "Cd", "Cd", "Cd", "Cd", "Cd", "Cd", "Se", "Se", "Se", "Se", "Se", "Se", "Cd", "Cd", "Cd", "Cd", "Cd", "Cd", "Se", "Se", "Se", "Se", "Se", "Se", "Cd", "Cd", "Cd", "Cd", "Cd", "Cd", "Se", "Se", "Se", "Se", "Se", "Se", "Cd", "Cd", "Cd", "Cd", "Cd", "Cd", "Se", "Se", "Se", "Se", "Se", "Se", "Cd", "Cd", "Cd", "Cd", "Cd", "Cd", "Se", "Se", "Se", "Se", "Se", "Se", "Se", "Se", "Nb", "Nb", "Nb", "Nb", "Nb", "Nb", "Nb", "Nb", "Nb", "Nb", "Nb", "Nb", "Nb", "Nb", "Nb", "Nb", "Nb", "Nb", "Nb", "Nb", "Nb", "Nb", "Nb", "Nb", "Nb", "Nb", "Nb", "Nb", "Nb", "Nb", "Nb", "Nb", "Nb", "Nb", "Nb", "Nb", "Nb", "Nb", "Nb", "Nb", "Nb", "Nb", "Nb", "Nb", "Nb", "Nb", "Nb", "Nb", "Nb", "Nb", "Nb", "Nb"], "cartesian_positions_angstrom": [[-8.06, -2.866, -17.064], [-1.705, -1.127, -17.083], [-2.56, -3.754, -17.064], [-5.716, -4.636, -17.046], [-6.53, -7.241, -17.036], [-1.03, -8.103, -17.042], [-4.914, -2.014, -17.06], [-4.218, -8.962, -17.03], [-7.212, -0.272, -17.05], [-1.862, -10.697, -17.052], [-3.347, -6.37, -17.002], [-0.195, -5.51, -17.003], [1.319, -9.824, -17.002], [-1.038, -3.252, -14.746], [0.602, -7.69, -14.698], [-2.672, -8.582, -14.702], [-3.327, -1.556, -14.709], [-4.157, -4.163, -14.666], [-6.535, -2.461, -14.648], [-0.141, -0.688, -14.701], [-7.283, -5.086, -14.682], [-3.422, -11.124, -14.676], [-4.891, -6.786, -14.579], [-1.778, -5.905, -14.55], [-5.763, -9.416, -14.502], [-0.245, -10.266, -14.549], [-1.081, -8.095, -12.769], [-1.636, -1.476, -12.754], [-4.757, -2.372, -12.724], [-6.601, -7.255, -12.642], [-0.205, -4.534, -12.699], [-7.182, -0.307, -12.724], [-3.602, -5.626, -12.574], [-4.102, -8.574, -12.05], [-1.852, -10.93, -12.089], [-6.227, -4.486, -11.901], [1.326, -10.115, -11.918], [-1.515, -6.021, -10.854], [-4.22, -7.634, -9.449], [2.102, -11.2, -9.416], [-2.141, -11.287, -9.43], [-6.403, -3.791, -9.338], [0.037, -7.465, -9.208], [-2.102, -3.82, -9.308], [-6.4, -8.774, -8.402], [0.125, -4.917, -8.334], [-2.078, -8.837, -8.386], [-4.241, -5.066, -8.413], [-6.551, -1.185, -8.52], [-2.153, -1.239, -8.45], [-6.519, -8.782, -5.757], [0.0, -5.018, -5.757], [-2.173, -8.782, -5.757], [-4.346, -5.018, -5.757], [-6.519, -1.255, -5.757], [-2.173, -1.255, -5.757], [-4.346, -7.528, -4.877], [-6.519, -3.764, -4.877], [0.0, -7.528, -4.877], [-2.173, -3.764, -4.877], [-4.346, 0.0, -4.877], [0.0, 0.0, -4.877], [-4.346, -7.528, -2.212], [-6.519, -3.764, -2.212], [0.0, -7.528, -2.212], [-2.173, -3.764, -2.212], [-4.346, 0.0, -2.212], [0.0, 0.0, -2.212], [-6.519, -8.782, -1.332], [0.0, -5.018, -1.332], [-2.173, -8.782, -1.332], [-4.346, -5.018, -1.332], [-6.519, -1.255, -1.332], [-2.173, -1.255, -1.332], [-6.519, -8.782, 1.332], [0.0, -5.018, 1.332], [-2.173, -8.782, 1.332], [-4.346, -5.018, 1.332], [-6.519, -1.255, 1.332], [-2.173, -1.255, 1.332], [-4.346, -7.528, 2.212], [-6.519, -3.764, 2.212], [0.0, -7.528, 2.212], [-2.173, -3.764, 2.212], [-4.346, 0.0, 2.212], [0.0, 0.0, 2.212], [-4.346, -7.528, 4.877], [-6.519, -3.764, 4.877], [0.0, -7.528, 4.877], [-2.173, -3.764, 4.877], [-4.346, 0.0, 4.877], [0.0, 0.0, 4.877], [-6.519, -8.782, 5.757], [0.0, -5.018, 5.757], [-2.173, -8.782, 5.757], [-4.346, -5.018, 5.757], [-6.519, -1.255, 5.757], [-2.173, -1.255, 5.757], [-6.55, -8.776, 8.411], [0.096, -4.97, 8.404], [-2.257, -8.709, 8.404], [-4.386, -5.016, 8.4], [-6.494, -1.235, 8.465], [-2.189, -1.324, 8.442], [-0.045, -7.495, 9.14], [-2.148, -11.224, 9.232], [2.153, -11.303, 9.198], [-2.156, -3.87, 9.226], [-6.449, -3.721, 9.51], [-4.454, -7.485, 9.444], [-5.506, -5.982, 11.743], [-4.093, -9.039, 11.776], [-2.277, -4.769, 11.824], [-1.518, -10.913, 11.871], [1.821, -10.997, 11.868], [-0.106, -7.431, 11.842], [-4.777, -2.587, 11.941], [-7.98, -3.339, 11.872], [-2.325, -9.208, 13.7], [-4.069, -4.864, 13.68], [-7.219, -5.829, 13.66], [-2.995, -2.285, 13.803], [-5.332, -0.565, 13.779], [-4.754, -7.477, 13.754], [-5.381, -10.146, 13.749], [-8.519, -1.476, 13.799], [-1.659, -6.582, 13.723], [0.095, -11.068, 13.817], [-0.83, -4.028, 13.807], [0.948, -8.537, 13.837], [-6.343, -3.172, 13.861], [-0.77, -8.824, 16.133], [-5.53, -5.348, 16.128], [-3.783, -0.114, 16.163], [-3.916, -9.668, 16.16], [0.011, -6.24, 16.112], [-4.633, -2.731, 16.174], [-2.35, -4.493, 16.179], [-3.156, -7.081, 16.144], [-1.45, -1.866, 16.213], [-6.301, -7.97, 16.169], [-6.94, -1.001, 16.194], [1.601, -10.572, 16.208], [-7.855, -3.64, 16.211], [-2.368, -9.245, 18.559], [-5.379, -0.574, 18.561], [-3.045, -2.314, 18.565], [-3.904, -4.923, 18.541], [-4.746, -7.524, 18.534], [-5.542, -10.126, 18.568], [0.13, -1.423, 18.572], [-6.226, -3.17, 18.561], [-7.078, -5.78, 18.536], [0.789, -8.393, 18.537], [-0.041, -10.984, 18.571], [-0.713, -4.066, 18.547], [-1.555, -6.653, 18.517], [-3.968, -9.686, 20.982], [-6.973, -1.006, 20.98], [-4.638, -2.742, 20.969], [-5.475, -5.321, 20.954], [-6.326, -7.944, 20.955], [1.555, -10.562, 20.985], [-1.458, -1.874, 20.98], [-7.82, -3.604, 20.975], [0.031, -6.198, 20.959], [-0.801, -8.82, 20.958], [-3.793, -0.142, 20.979], [-2.305, -4.475, 20.957], [-3.152, -7.066, 20.938]]}}, {"contact_face": "(110)", "contact_strains_percent": [1.3, -6.9], "area_angstrom2": 65.4, "formula": "Cd27Nb55Se33", "electron_barrier_eV": -0.62, "hole_barrier_eV": 2.03, "interface_energy_J_per_m2": 0.1, "rough_electron_barrier_at_the_opposite_face_eV": 0.2, "depth_of_the_deepest_atom_whose_bonding_differs_from_the_bulks_angstrom": 3.6, "k_mesh": [4, 4, 1], "largest_force_eV_per_angstrom": 0.098, "relaxation_settled": true, "thickest_mixed_layer_angstrom": 0.2, "contact_atoms": 55, "contact_atoms_over_3.6_angstrom_from_the_semiconductors": 36, "structure_from_the_learned_potential": {"lattice_angstrom": [[0.0, 7.528, 0.0], [-8.692, 0.0, 0.0], [3.895, 1.419, 40.501]], "species": ["Nb", "Nb", "Nb", "Nb", "Nb", "Nb", "Nb", "Nb", "Nb", "Nb", "Nb", "Nb", "Nb", "Nb", "Nb", "Nb", "Nb", "Nb", "Se", "Se", "Se", "Se", "Cd", "Cd", "Cd", "Se", "Se", "Se", "Se", "Cd", "Cd", "Cd", "Cd", "Se", "Se", "Se", "Se", "Cd", "Cd", "Cd", "Cd", "Se", "Se", "Se", "Se", "Cd", "Cd", "Cd", "Cd", "Se", "Se", "Se", "Se", "Cd", "Cd", "Cd", "Cd", "Se", "Se", "Se", "Se", "Cd", "Cd", "Cd", "Cd", "Se", "Se", "Se", "Se", "Cd", "Cd", "Cd", "Cd", "Se", "Se", "Nb", "Se", "Se", "Se", "Nb", "Nb", "Nb", "Nb", "Nb", "Nb", "Nb", "Nb", "Nb", "Nb", "Nb", "Nb", "Nb", "Nb", "Nb", "Nb", "Nb", "Nb", "Nb", "Nb", "Nb", "Nb", "Nb", "Nb", "Nb", "Nb", "Nb", "Nb", "Nb", "Nb", "Nb", "Nb", "Nb", "Nb", "Nb", "Nb"], "cartesian_positions_angstrom": [[-4.001, 5.23, -16.86], [-2.083, 0.22, -16.851], [-6.907, 5.252, -16.838], [-5.974, 2.698, -16.828], [-0.133, 2.742, -16.819], [-3.031, 2.724, -16.8], [-4.968, 0.22, -16.795], [-1.111, 5.235, -16.794], [-7.863, 0.238, -16.78], [-4.966, 3.892, -14.545], [-5.883, 6.492, -14.427], [-1.106, 1.491, -14.42], [-0.202, 6.532, -14.408], [-3.035, 6.467, -14.384], [-7.824, 4.056, -14.351], [-4.015, 1.43, -14.331], [-2.032, 3.974, -14.34], [-6.904, 1.501, -14.239], [-3.943, 4.926, -12.45], [-2.32, 0.453, -12.405], [-0.116, 2.692, -12.403], [-7.364, 5.886, -12.359], [-6.029, 3.086, -11.796], [-5.189, 0.3, -11.754], [-1.264, 5.37, -11.481], [-2.061, 3.892, -9.356], [-0.092, 7.503, -9.468], [-6.473, 3.74, -9.302], [-4.478, 0.034, -9.251], [-6.705, 6.31, -8.401], [-8.682, 2.436, -8.438], [-2.207, 6.38, -8.355], [-4.263, 2.58, -8.41], [-6.519, 6.273, -5.757], [-8.692, 2.509, -5.757], [-2.173, 6.273, -5.757], [-4.346, 2.509, -5.757], [-4.346, 0.0, -4.877], [-6.519, 3.764, -4.877], [0.0, 0.0, -4.877], [-2.173, 3.764, -4.877], [-4.346, 0.0, -2.212], [-6.519, 3.764, -2.212], [0.0, 0.0, -2.212], [-2.173, 3.764, -2.212], [-6.519, 6.273, -1.332], [-8.692, 2.509, -1.332], [-2.173, 6.273, -1.332], [-4.346, 2.509, -1.332], [-6.519, 6.273, 1.332], [-8.692, 2.509, 1.332], [-2.173, 6.273, 1.332], [-4.346, 2.509, 1.332], [-4.346, 0.0, 2.212], [-6.519, 3.764, 2.212], [0.0, 0.0, 2.212], [-2.173, 3.764, 2.212], [-4.346, 0.0, 4.877], [-6.519, 3.764, 4.877], [0.0, 0.0, 4.877], [-2.173, 3.764, 4.877], [-6.519, 6.273, 5.757], [-8.692, 2.509, 5.757], [-2.173, 6.273, 5.757], [-4.346, 2.509, 5.757], [-6.514, 6.234, 8.473], [-8.685, 2.539, 8.416], [-2.171, 6.262, 8.561], [-4.403, 2.489, 8.41], [-8.634, 0.05, 9.209], [-4.381, 0.018, 9.298], [-2.207, 3.683, 9.275], [-6.55, 3.75, 9.387], [-2.528, 2.148, 11.616], [-0.475, 4.898, 11.698], [-1.882, 7.12, 11.754], [-4.329, 6.02, 11.822], [-5.982, 2.971, 11.928], [-8.003, 0.44, 11.936], [-2.034, 4.081, 13.642], [-4.015, 1.657, 13.719], [-7.777, 4.082, 13.818], [-1.064, 1.549, 13.823], [-4.916, 4.217, 13.852], [-5.958, 6.664, 13.865], [-6.892, 1.608, 13.922], [-0.13, 6.517, 13.924], [-3.04, 6.634, 14.076], [-3.022, 2.885, 16.2], [-0.129, 2.865, 16.239], [-6.892, 5.387, 16.285], [-5.902, 2.897, 16.29], [-4.969, 0.402, 16.296], [-1.109, 5.346, 16.313], [-4.003, 5.401, 16.337], [-2.034, 0.396, 16.332], [-7.852, 0.363, 16.36], [-3.983, 1.642, 18.742], [-3.027, 6.651, 18.77], [-2.053, 4.139, 18.737], [-6.88, 1.635, 18.768], [-5.919, 6.653, 18.766], [-4.949, 4.14, 18.752], [-1.092, 1.634, 18.74], [-0.118, 6.646, 18.779], [-7.852, 4.136, 18.737], [-4.945, 0.385, 21.229], [-3.984, 5.401, 21.221], [-3.016, 2.89, 21.232], [-7.844, 0.379, 21.22], [-6.876, 5.397, 21.228], [-5.912, 2.891, 21.21], [-2.055, 0.38, 21.22], [-1.08, 5.397, 21.203], [-0.121, 2.889, 21.226]]}, "structure_relaxed_in_r2scan": {"lattice_angstrom": [[0.0, 7.528, 0.0], [-8.692, 0.0, 0.0], [3.897, 1.435, 40.359]], "species": ["Nb", "Nb", "Nb", "Nb", "Nb", "Nb", "Nb", "Nb", "Nb", "Nb", "Nb", "Nb", "Nb", "Nb", "Nb", "Nb", "Nb", "Nb", "Se", "Se", "Se", "Se", "Cd", "Cd", "Cd", "Se", "Se", "Se", "Se", "Cd", "Cd", "Cd", "Cd", "Se", "Se", "Se", "Se", "Cd", "Cd", "Cd", "Cd", "Se", "Se", "Se", "Se", "Cd", "Cd", "Cd", "Cd", "Se", "Se", "Se", "Se", "Cd", "Cd", "Cd", "Cd", "Se", "Se", "Se", "Se", "Cd", "Cd", "Cd", "Cd", "Se", "Se", "Se", "Se", "Cd", "Cd", "Cd", "Cd", "Se", "Se", "Nb", "Se", "Se", "Se", "Nb", "Nb", "Nb", "Nb", "Nb", "Nb", "Nb", "Nb", "Nb", "Nb", "Nb", "Nb", "Nb", "Nb", "Nb", "Nb", "Nb", "Nb", "Nb", "Nb", "Nb", "Nb", "Nb", "Nb", "Nb", "Nb", "Nb", "Nb", "Nb", "Nb", "Nb", "Nb", "Nb", "Nb", "Nb", "Nb"], "cartesian_positions_angstrom": [[-4.004, 5.215, -16.852], [-2.09, 0.219, -16.845], [-6.891, 5.233, -16.815], [-5.968, 2.686, -16.85], [-0.128, 2.723, -16.837], [-3.022, 2.715, -16.845], [-4.977, 0.21, -16.809], [-1.114, 5.224, -16.809], [-7.878, 0.222, -16.807], [-5.007, 3.835, -14.549], [-5.859, 6.476, -14.401], [-1.118, 1.481, -14.427], [-0.235, 6.537, -14.442], [-3.03, 6.446, -14.402], [-7.843, 4.069, -14.36], [-4.045, 1.392, -14.371], [-2.006, 3.954, -14.421], [-6.89, 1.49, -14.27], [-3.96, 4.908, -12.479], [-2.378, 0.476, -12.41], [-0.029, 2.592, -12.403], [-7.406, 5.946, -12.363], [-6.028, 3.104, -11.803], [-5.196, 0.322, -11.763], [-1.298, 5.234, -11.624], [-2.054, 3.896, -9.357], [-0.093, 7.538, -9.435], [-6.463, 3.762, -9.278], [-4.474, 0.046, -9.238], [-6.705, 6.333, -8.417], [-8.671, 2.457, -8.455], [-2.196, 6.379, -8.386], [-4.248, 2.595, -8.429], [-6.519, 6.273, -5.757], [-8.692, 2.509, -5.757], [-2.173, 6.273, -5.757], [-4.346, 2.509, -5.757], [-4.346, 0.0, -4.877], [-6.519, 3.764, -4.877], [0.0, 0.0, -4.877], [-2.173, 3.764, -4.877], [-4.346, 0.0, -2.212], [-6.519, 3.764, -2.212], [0.0, 0.0, -2.212], [-2.173, 3.764, -2.212], [-6.519, 6.273, -1.332], [-8.692, 2.509, -1.332], [-2.173, 6.273, -1.332], [-4.346, 2.509, -1.332], [-6.519, 6.273, 1.332], [-8.692, 2.509, 1.332], [-2.173, 6.273, 1.332], [-4.346, 2.509, 1.332], [-4.346, 0.0, 2.212], [-6.519, 3.764, 2.212], [0.0, 0.0, 2.212], [-2.173, 3.764, 2.212], [-4.346, 0.0, 4.877], [-6.519, 3.764, 4.877], [0.0, 0.0, 4.877], [-2.173, 3.764, 4.877], [-6.519, 6.273, 5.757], [-8.692, 2.509, 5.757], [-2.173, 6.273, 5.757], [-4.346, 2.509, 5.757], [-6.505, 6.243, 8.455], [-8.682, 2.504, 8.409], [-2.198, 6.207, 8.491], [-4.392, 2.47, 8.398], [-8.69, -0.009, 9.231], [-4.352, 0.012, 9.373], [-2.192, 3.67, 9.328], [-6.541, 3.748, 9.353], [-2.516, 2.173, 11.636], [-0.482, 4.915, 11.728], [-1.916, 7.152, 11.754], [-4.327, 6.025, 11.814], [-5.989, 3.021, 11.934], [-7.932, 0.417, 11.904], [-2.038, 4.077, 13.706], [-4.023, 1.691, 13.766], [-7.785, 4.109, 13.838], [-1.047, 1.556, 13.831], [-4.939, 4.246, 13.891], [-5.978, 6.688, 13.884], [-6.892, 1.623, 13.912], [-0.136, 6.548, 13.908], [-3.035, 6.674, 14.082], [-3.03, 2.886, 16.224], [-0.124, 2.86, 16.235], [-6.885, 5.408, 16.296], [-5.901, 2.898, 16.297], [-4.968, 0.395, 16.325], [-1.113, 5.368, 16.307], [-3.988, 5.405, 16.325], [-2.022, 0.396, 16.346], [-7.838, 0.365, 16.351], [-3.986, 1.631, 18.715], [-3.018, 6.65, 18.72], [-2.065, 4.132, 18.687], [-6.878, 1.642, 18.72], [-5.92, 6.667, 18.743], [-4.941, 4.156, 18.695], [-1.078, 1.635, 18.69], [-0.124, 6.646, 18.747], [-7.862, 4.141, 18.67], [-4.95, 0.388, 21.161], [-3.978, 5.408, 21.124], [-3.032, 2.887, 21.126], [-7.846, 0.389, 21.121], [-6.88, 5.401, 21.118], [-5.91, 2.903, 21.111], [-2.049, 0.383, 21.14], [-1.089, 5.404, 21.128], [-0.109, 2.905, 21.108]]}}], "notes_on_the_results": {"notes": ["in cells 1, 2 and 3 the two interfaces together are rich in the semiconductor's anions, as the search could choose among a face's endings and add atoms; a real contact with fewer to draw on could have another barrier", "the chemical potentials given are in the middle of the range that the two crystals allow; the search could add or remove atoms at those, as if from a reservoir, and the interface energy includes what that gained; had the two crystals been their only source, with pure elements left over, the same cells would give about 0.5 J/m², or less if those elements reacted in turn", "at electron barriers under 0.16 eV the Fermi level is inside r²SCAN's own conduction band, whose electrons may hold the barrier up", "the calculated gap is 0.2 to 0.4 eV narrower than the measured one"]}, "run_times": ["structure search with the learned potential PET-MAD, 3 runs (110 to 170 atoms): 620 to 745 s each on 16 vCPUs (AMD EPYC).", "r²SCAN relaxation in our DFT code, 2 runs (110 to 115 atoms): 173 to 201 s each on 16 vCPUs (AMD EPYC).", "r²SCAN single point in our DFT code (110 atoms): 584 s on 16 vCPUs (AMD EPYC).", "r²SCAN relaxation in our DFT code (170 atoms): 624 s on 60 vCPUs (AMD EPYC).", "r²SCAN single point in our DFT code (170 atoms): 188 s on 60 vCPUs (AMD EPYC).", "r²SCAN single point in our DFT code (115 atoms): 333 s on 16 vCPUs (AMD EPYC)."]}